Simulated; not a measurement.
{"formula": "Pu2Br4F", "space_group": "R-3m", "property": "magnetic ground state among collinear orders", "method": {"name": "r²SCAN+rVV10", "program": "dft", "known_error": "On compounds of Ce, Yb and the actinides in our tests, it told rightly whether a magnet has a net moment or is an antiferromagnet in 29 of 41, and gave moments to 30 of 43 that have no magnetic order."}, "notes": ["The moments are spins alone, and a site's is that within a sphere whose radius is about 0.4 of its atom's shortest bond.", "The values with spin–orbit coupling rest on a further run, with no atom moved and the spins started along c. All the others leave it out. A small change in an actinide's spin doesn't show that the coupling matters little.", "The polarisation is averaged over about 0.1 eV.", "A partly filled 5f shell has several states in r²SCAN, and a calculation can end in one that is up to 0.1 eV per atom above the lowest, with another gap and another ranking of the magnetic orders. In our tests, r²SCAN's volumes for metals with moments on plutonium ran from 6% too small to 10% too large.", "The moments on plutonium are the spins alone, without the orbital moment, which opposes the spin and is usually as large or larger. The real moments on plutonium, and their order, may be quite different, and in many such metals they vanish. With five 5f electrons plutonium's real moment is about 1 μB at most, and with six it is zero, so a larger spin here doesn't mean a larger real moment.", "Without a U, r²SCAN+rVV10 can turn an insulating oxide or halide with moments into a metal.", "r²SCAN+rVV10 can give a metal moments that are too large, or that the real one lacks, and can choose the wrong order."], "caution": "Some of these results are doubtful; see the notes after them.", "structure": {"cell": {"a": 5.087, "c": 26.364}, "sites": [["Pu", "6c", 0, 0, 0.0852], ["Br", "6c", 0, 0, 0.2052], ["Br", "6c", 0, 0, 0.3844], ["F", "3a", 0, 0, 0]], "relaxed_in": "r²SCAN+rVV10", "starting_structure": "a calculated one from the Alexandria database"}, "values": {"magnetic_order": "ferromagnetic", "kind_of_order_is_decided_in_this_method": true, "net_moment_μB_per_formula_unit": 11.0, "magnetisation_T": 0.65, "site_moments_μB": {"Pu": 4.66}, "spin_polarisation_at_fermi_level_percent": 100, "whole_band_gap_of_the_insulating_spin_eV": 5.12, "with_spin_orbit": {"sizes_of_spin_moments_μB": {"Pu": 4.51}, "net_spin_moment_μB_per_formula_unit": 10.73}, "without_it_on_the_same_k_points": {"sizes_of_spin_moments_μB": {"Pu": 4.66}, "net_spin_moment_μB_per_formula_unit": 11.0}, "list_of_orders": [{"order": "parallel spins", "energy_meV_per_magnetic_atom": 0}, {"order": "spins opposed in none of the Pu–Pu pairs at 4.49 Å, 2/3 at 5.09 Å and 2/3 at 7.28 Å", "energy_meV_per_magnetic_atom": 8.0}, {"order": "spins opposed in none of the Pu–Pu pairs at 4.49 Å, 2/3 at 5.09 Å and all at 7.28 Å", "energy_meV_per_magnetic_atom": 34}, {"order": "spins opposed in all of the Pu–Pu pairs at 4.49 Å, 2/3 at 5.09 Å and all at 7.28 Å", "energy_meV_per_magnetic_atom": 35}]}, "ground_state": {"method": "r²SCAN+rVV10", "program": "dft", "energy_above_hull_meV_per_atom": 25}, "notes_on_the_results": {"notes": ["By their coarse meshes of k-points, the list's energies can be several meV off.", "The pairs that F bridges at over 140° are Pu–F–Pu at 4.49 Å (180°).", "This is the lowest state found from 13 collinear starts. The list's distances and energies, per Pu, are from rougher runs with fewer k-points, on the structure relaxed from parallel spins. With the two compared states relaxed and with the full k-points, the best other state (spins opposed in none of the pairs at 4.49 Å, 2/3 at 5.09 Å and all at 7.28 Å) lies 7.7 meV per Pu higher. The list leaves out further states, from +36 up.", "It is a half-metal, with its gap in the minority spin. DFT can miss strong correlation in the 5f bands of plutonium, so the real states at the Fermi level may be quite different."]}}